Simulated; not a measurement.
{"formula": "CsMgCl3·6H2O", "space_group": "C2/c", "property": "Pockels effect", "method": {"name": "the symmetry of the structure as r²SCAN relaxed it, within 0.03 Å", "program": "dft", "known_error": "It is exact for that structure, but the relaxation can lose a weak distortion, and can't find one that the starting structure's symmetry forbids."}, "notes": ["The remaining notes are on the crystal's structure and ground state.", "The gap in r²SCAN is typically 20 to 30% too narrow, by our tests."], "structure": {"cell": {"a": 9.462, "b": 9.666, "c": 13.523, "beta": 90.35}, "sites": [["Cs", "4e", 0, 0.4818, 0.25], ["Mg", "4a", 0, 0, 0], ["O", "8f", 0.0842, 0.1887, 0.9623], ["O", "8f", 0.0971, 0.0107, 0.137], ["O", "8f", 0.1805, 0.093, 0.4441], ["H", "8f", 0.0519, 0.2814, 0.9793], ["H", "8f", 0.1244, 0.0708, 0.6748], ["H", "8f", 0.1404, 0.1997, 0.9027], ["H", "8f", 0.146, 0.0891, 0.1669], ["H", "8f", 0.1962, 0.1426, 0.3825], ["H", "8f", 0.2262, 0.4295, 0.5298], ["Cl", "4b", 0, 0.5, 0], ["Cl", "8f", 0.2331, 0.2487, 0.7547]], "relaxed_in": "r²SCAN", "starting_structure": "a measured one from the Crystallography Open Database"}, "values": {"largest_r_pm_per_V": 0.0, "largest_n3r_pm_per_V": 0.0, "largest_n3r_over_the_permittivity_along_the_field_pm_per_V": 0.0}, "ground_state": {"method": "r²SCAN", "program": "dft", "energy_above_hull_meV_per_atom": 0, "magnetic_order": "none"}, "notes_on_the_results": {"notes": ["It is zero, since the crystal has an inversion centre.", "The remaining notes are on the crystal's structure and ground state.", "The crystal's relaxation began in space group P1 with 46 atoms in the primitive cell, and ended within 0.03 Å of the higher symmetry of space group C2/c."]}}